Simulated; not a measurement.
{"formula": "Ba3YSb2O9", "space_group": "P-3m1", "property": "optical response and colour of a metal", "method": {"name": "r²SCAN", "program": "dft", "known_error": "In our tests on 21 metals, its reflectance near 633 nm missed the measured one by 4 percentage points in the median, but by 19 to 28 in copper, TiN and AuAl₂, and in an earlier test by 38 in VN."}, "notes": ["The spectrum is that of independent particles, without local fields or spin–orbit coupling. The free electrons' damping isn't calculated, but taken as 0.1 eV. The transitions between bands are smeared by 0.1 eV, and their lifetimes, which would smooth peaks and dips, are left out.", "A reflectance is a flat surface's at normal incidence, and the colour is that of its mirror reflection in daylight. They and ε are means over polarisations. The film is free-standing and has that mean ε, and the sunlight is AM1.5G. The sphere is far smaller than the wavelength, and a value for a range is a mean over photon energy.", "The lowest plasmon is taken as the first energy at which ε₁ rises through zero with an ε₂ under 2, or under 5 if that zero is sharp. The strongest peak of energy loss can lie far higher."], "caution": "The crystal's structure or ground state is in some doubt; see the notes after the results.", "structure": {"cell": {"a": 5.985, "c": 7.308}, "sites": [["Ba", "1a", 0, 0, 0], ["Ba", "2d", "1/3", "2/3", 0.3282], ["Y", "1b", 0, 0, 0.5], ["Sb", "2d", "1/3", "2/3", 0.8324], ["O", "3e", 0.5, 0, 0], ["O", "6i", 0.1748, 0.8252, 0.6765]], "relaxed_in": "r²SCAN", "starting_structure": "a calculated one from the Alexandria database"}, "values": {"unscreened_plasma_energy_of_free_electrons_eV": 2.12, "least_unscreened_plasma_energy_over_polarisations_eV": 0.54, "polarisation_of_plasmon_and_onset": "across c", "lowest_plasmon_eV": 1.21, "interband_onset_eV": 1.93, "width_of_clear_window_above_plasmon_eV": 0.73, "reflectance_percent": {"450 nm": 11, "550 nm": 10, "633 nm": 12, "650 nm": 12}, "permittivity_at_633_nm": {"ε1": 4.1, "ε2": 1.1}, "interband_ε2": {"0.5 eV": 0.0, "0.75 eV": 0.0, "1 eV": 0.0, "1.25 eV": 0.0, "1.5 eV": 0.0, "2 eV": 1.2, "3 eV": 0.39, "5 eV": 0.65}, "colour_CIELAB": {"L*": 39, "a*": 5, "b*": 0, "C*": 5}, "sunlight_absorbed_by_an_opaque_piece_percent": 80, "daylight_through_a_10_nm_film_percent": 88, "width_of_hyperbolic_range_eV": 0.85, "absorption_of_a_small_sphere_in_water_um2_per_um3": {"400 to 700 nm": 3.5, "700 to 1350 nm": 6.6}, "mean_interband_ε2_from_800_to_2500_nm": 0.0}, "ground_state": {"method": "r²SCAN", "program": "dft", "energy_above_hull_meV_per_atom": 62, "magnetic_order": "none"}, "notes_on_the_results": {"notes": ["The free electrons' plasma energy is 2.12 eV (2.6 across c and 0.5 along c). The plasmon is given for light polarised across c, where the crystal conducts best. With the transitions between bands, the lowest plasmon lies at 1.21 eV, where that polarisation's ε₁ rises through zero and ε₂, with the free electrons' part, is 0.38. By axis, the lowest plasmons are: 1.21 eV across c and none under 8 eV (a zero at 0.23 eV is too damped) along c.", "Up to 8 eV, the mean ε₂ of the transitions between bands has local peaks of 1.2 at 2.1 eV and 1.2 at 4.4 eV. For light polarised across c, the ε₂ of the transitions between bands first reaches 1 at 1.93 eV. It stays under 1 from the plasmon up to 1.93 eV, which is a clear window of 0.73 eV.", "At 633 nm, depending on the polarisation, it reflects 10% across c and 17% along c, a contrast of 7 points.", "Between 0.5 and 5 eV, a small sphere of it in water absorbs with its most prominent peak at 0.91 eV, where its cross-section for each volume is 75 μm² per μm³ and ε is −3.5 + 0.87i for the polarisation that absorbs most. The sphere's plasmon needs ε₁ near −3.5 and a small ε₂.", "From 0.3 eV, the lowest energy that is looked at, to 1.15 eV the crystal is hyperbolic: ε₁ is negative for one polarisation and positive for another, and in both larger in size than ε₂. The loss matters least at 0.70 eV, where ε is −8.8 + 1.9i across c and 4.2 + 0.08i along c. Its upper end is set by the negative ε₁, and just beyond it ε is −0.38 + 0.42i across c.", "The remaining notes are on the crystal's structure and ground state.", "The ground state's Fermi level lies about 1.7 eV above a gap of about 1.5 eV, with 1 electron between them for every 15 atoms.", "By the formula's charges, its Sb has a partly filled s shell, so in the real crystal those ions may split into two valences and open a gap. In our tests BaBiO₃, SrBiO₃ and BiO₂ were metals with one Bi site, but had gaps in lower forms with two."]}, "run_times": {"this_property": ["r²SCAN single point with independent-particle optics (15 atoms, 288 k-points, 152 bands, k·p interpolation between the k-points): 96 s on 4 vCPUs (AMD EPYC)."]}}